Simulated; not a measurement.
{"formula": "GaGeF5", "space_group": "Immm", "property": "phonon spectrum", "method": {"name": "harmonic phonons by finite displacements in r²SCAN", "program": "Our DFT code for the forces and phonopy 4.13 for the interpolation, with our own scripts for the force constants and sums", "known_error": "In our tests of r²SCAN, 11 of 136 crystals with a measured structure had an imaginary mode, and in 7 crystals whose lowest mode was at 20i to 73i cm⁻¹, VASP's lay within 9 cm⁻¹ of it."}, "notes": ["The force constants are from frozen waves at 12 distinct wavevectors, on a superlattice that is at least 15 Å across.", "The LO–TO splitting is from Born charges and ε∞ found by perturbation theory in our DFT code with r²SCAN.", "The optical frequencies at Γ are without the shift of the longitudinal modes.", "The zone's boundary is listed only where a wave doubles the cell.", "The dispersion's lines are in the reciprocal axes of the conventional cell, and run from Γ up to the wave that doubles the primitive cell. A point with * is interpolated, which is least sure for the lowest branches, and can make a real mode imaginary. At ζ = 0 the longitudinal modes have their shift for that direction.", "A negative frequency is an imaginary one.", "Wavevectors q are in the reciprocal axes of the conventional cell.", "The remaining notes are on the crystal's structure and ground state.", "The gap of a halide in r²SCAN is typically 25 to 35% too narrow, by our tests."], "caution": "Some of these results are doubtful; see the notes after them.", "structure": {"cell": {"a": 3.815, "b": 6.523, "c": 7.962}, "sites": [["Ga", "2a", 0, 0, 0], ["Ge", "2c", 0.5, 0.5, 0], ["F", "2b", 0, 0.5, 0.5], ["F", "4g", 0, 0.2915, 0], ["F", "4i", 0, 0, 0.2342]], "relaxed_in": "r²SCAN", "starting_structure": "a calculated one from the Alexandria database"}, "values": {"has_imaginary_modes": true, "most_imaginary_frequency_cm-1": -168, "most_imaginary_at": "q = (1/2, 0, 1/2)", "highest_frequency_cm-1": 616, "optical_frequencies_at_gamma_cm-1": [-161, -19, 102, 113, 116, 139, 163, 182, 193, 222, 251, 270, 279, 377, 428, 443, 549, 553], "highest_longitudinal_frequency_at_gamma_cm-1": 616, "frequencies_at_zone_boundary_cm-1": {"q = (1/2, 0, 1/2)": [-168, -54, 35, 72, 100, 103, 138, 170, 180, 218, 233, 237, 254, 259, 264, 290, 355, 360, 440, 544, 611], "q = (0, 0, 1)": [-168, -82, -32, 45, 77, 79, 90, 129, 147, 159, 182, 190, 221, 226, 287, 342, 429, 446, 476, 549, 558], "q = (0, 1/2, 1/2)": [-145, -41, 64, 93, 118, 124, 137, 146, 160, 162, 169, 179, 228, 248, 262, 283, 301, 482, 525, 549, 592], "q = (1/2, 1/2, 0)": [-117, -40, 69, 70, 73, 98, 102, 111, 114, 171, 236, 265, 265, 267, 296, 340, 354, 433, 440, 452, 612]}, "dispersion_cm-1": {"(ζ, 0, 0)": {"ζ = 0": [-19, 0, 0, 0, 78, 102, 113, 117, 139, 163, 182, 222, 251, 270, 279, 355, 377, 428, 443, 553, 601], "ζ = 1/4*": [-19, 24, 34, 55, 76, 93, 132, 146, 163, 196, 200, 223, 247, 256, 273, 339, 364, 429, 441, 498, 616], "ζ = 1/2": [-168, -33, 55, 57, 71, 102, 118, 137, 190, 219, 233, 237, 251, 254, 276, 340, 355, 440, 440, 455, 615], "ζ = 3/4*": [-65, 21, 65, 68, 73, 74, 85, 124, 144, 164, 206, 220, 229, 267, 273, 321, 415, 434, 443, 488, 607], "ζ = 1": [-168, -82, -32, 45, 77, 79, 90, 129, 147, 159, 182, 190, 221, 226, 287, 342, 429, 446, 476, 549, 558]}, "(0, ζ, 0)": {"ζ = 0": [-161, -19, 0, 0, 0, 113, 116, 136, 163, 182, 188, 193, 222, 251, 279, 287, 377, 443, 536, 549, 553], "ζ = 1/4*": [-150, -41, 20, 23, 62, 116, 116, 138, 162, 176, 179, 190, 216, 243, 281, 292, 376, 443, 530, 550, 560], "ζ = 1/2": [-147, -64, 37, 66, 96, 113, 118, 140, 151, 161, 162, 177, 228, 234, 274, 315, 378, 444, 522, 549, 563], "ζ = 3/4*": [-165, -78, 55, 57, 59, 99, 115, 124, 147, 160, 179, 182, 226, 228, 281, 334, 399, 445, 504, 549, 558], "ζ = 11/12*": [-168, -82, -22, 46, 71, 85, 94, 128, 147, 159, 181, 190, 222, 226, 286, 341, 423, 446, 481, 549, 558], "ζ = 1": [-168, -82, -32, 45, 77, 79, 90, 129, 147, 159, 182, 190, 221, 226, 287, 342, 429, 446, 476, 549, 558]}, "(0, 0, ζ)": {"ζ = 0": [-161, -19, 0, 0, 0, 102, 116, 139, 163, 171, 193, 222, 251, 254, 270, 279, 377, 428, 549, 553, 616], "ζ = 1/4*": [-162, -23, 17, 22, 79, 102, 118, 141, 162, 172, 193, 222, 241, 245, 274, 274, 376, 428, 545, 549, 616], "ζ = 1/2": [-163, -28, 32, 44, 101, 102, 122, 146, 160, 168, 192, 202, 222, 236, 280, 291, 379, 428, 529, 549, 603], "ζ = 3/4*": [-166, -31, 19, 42, 65, 97, 118, 127, 148, 159, 184, 191, 221, 228, 285, 330, 405, 429, 506, 549, 574], "ζ = 1": [-168, -82, -32, 45, 77, 79, 90, 129, 147, 159, 182, 190, 221, 226, 287, 342, 429, 446, 476, 549, 558]}}, "density_of_states": {"bin_width_cm-1": 40, "percent_of_modes": [2, 8, 11, 12, 6, 10, 10, 6, 4, 3, 4, 4, 2, 3, 2, 3], "percent_imaginary": 9.0}, "mean_frequency_cm-1": null, "zero_point_energy_meV_per_atom": null, "vibrational_entropy_J_per_K_mol_atoms": null, "isochoric_heat_capacity_J_per_K_mol_atoms": null}, "ground_state": {"method": "r²SCAN", "program": "our DFT code", "energy_above_hull_meV_per_atom": 119, "magnetic_order": "none"}, "notes_on_the_results": {"notes": ["There are imaginary modes at 12 of the 12 wavevectors that were calculated. The lowest calculated mode is 168i cm⁻¹ at q = (1/2, 0, 1/2). It has 100% of its kinetic energy on F. F moves furthest. So the crystal would distort at 0 K, unless zero-point motion prevents it. Heat can make such a structure stable, which harmonic phonons can't show.", "The sums over the modes don't count as values, since they need every mode to be real. With every imaginary mode, which is 9.0% of all, taken as a real one of the same size, the sums over the zone give a mean frequency of 235 cm⁻¹, a zero-point energy of 43.7 meV per atom, and at 298 K an entropy of 30.2 and a heat capacity of 21.8 J/(K·mol of atoms)."]}, "run_times": {"this_property": ["Our DFT code, r²SCAN single point, 39 runs: from 8 s (7 atoms, 128 k-points) to 31 s (14 atoms, 64 k-points) on 4 vCPUs (Intel Xeon), summing to 13 min.", "Our DFT code, r²SCAN single point, 40 runs (28 atoms, 32 k-points): 7 to 24 s each on 16 vCPUs, summing to 9.1 min.", "Our DFT code, r²SCAN DFPT permittivity and Born charges with their ground state (7 atoms, 96 k-points, further k-points of its own for the field's response): 13 s on 4 vCPUs (Intel Xeon).", "phonopy, phonon spectrum and thermal properties from given force constants (7 atoms): 3 s on 4 vCPUs (AMD EPYC).", "phonopy, phonon density of states from given force constants (7 atoms): 3 s on 4 vCPUs (AMD EPYC).", "phonopy, phonon dispersion from given force constants (7 atoms): 2 s on 4 vCPUs (AMD EPYC).", "Together these used 3.3 vCPU-hours."]}}